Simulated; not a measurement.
{"formula": "Sr2Mg15Zn2", "space_group": "R-3m", "property": "relaxed structure and formation energy", "method": {"name": "r²SCAN", "program": "dft", "known_error": "On alloys and other crystals with few anions or none in our tests, it missed measured formation enthalpies by 0.05 eV per atom and volumes by 1.5% on average. Its competing phases and elements may have used any of our builds. Put on one zero, their energies agreed within 0.13 meV per atom in nine of ten, but about one magnetic run in fifty ended in another state."}, "notes": ["A learned potential took the relaxation's first steps, and DFT finished it. No distortion of lower symmetry was looked for, except any that an order of spins or orbitals brings, so the crystal may be unstable against one.", "The hull is built from a list of measured and predicted phases of these elements, in the same method. Most of those were relaxed by a learned potential and then loosely by DFT, which in a few left the potential's cell as it was.", "The states at the Fermi level are averaged over about 0.1 eV.", "A label such as Mg1 counts that element's sites, in the structure's order.", "The formation energy is relative to fcc Sr (ferromagnetic in r²SCAN, unlike the real metal; the moments lower that metal by about 8 meV per Sr atom), hcp Mg and hcp Zn.", "Our list of phases has no other structure of this formula, so none was compared."], "values": {"formation_energy_eV_per_atom": -0.023, "energy_above_hull_meV_per_atom": 61, "cohesive_energy_eV_per_atom": 1.72, "band_gap_eV": 0.0, "states_at_fermi_level_per_eV_per_atom": 0.45, "unenhanced_sommerfeld_coefficient_mJ_per_K2_per_mol_of_atoms": 1.05, "density_g_per_cm3": 2.38, "volume_Å3_per_atom": 24.67, "magnetic_order": "none", "dimensions_of_bonding": 3, "is_polar": false, "nearest_neighbours_Å": {"Zn–Zn": 2.75, "Mg–Mg": 2.97, "Sr–Zn": 3.67}, "neighbours": {"Sr": "1 Zn at 3.67 Å and 18 Mg at 3.68 to 4.08 Å", "Mg1": "8 Mg (4 at 2.97 and 4 at 2.98 Å), 2 Zn at 3.20 Å and 2 Sr at 3.90 Å [icosahedron]", "Mg2": "8 Mg at 2.97 to 3.18 Å, 2 Zn at 3.31 Å and 2 Sr at 3.68 Å [distorted icosahedron]", "Mg3": "8 Mg at 2.98 to 3.18 Å, 1 Zn at 3.26 Å and 3 Sr (1 at 3.76, 1 at 3.82 and 1 at 4.08 Å)", "Zn": "1 Zn at 2.75 Å, 12 Mg (3 at 3.20, 3 at 3.26 and 6 at 3.31 Å) and 1 Sr at 3.67 Å"}, "lowest_mixture_of_other_formulas": [{"formula": "SrMg9Zn2", "space_group": "I4_1/amd", "share_of_atoms": 0.632, "formation_energy_eV_per_atom": -0.096, "structure_is_from": "Alexandria"}, {"formula": "Sr2Mg17", "space_group": "P6_3/mmc", "share_of_atoms": 0.232, "formation_energy_eV_per_atom": -0.053, "structure_is_from": "the Materials Project"}, {"formula": "Sr6Mg23", "space_group": "Fm-3m", "share_of_atoms": 0.136, "formation_energy_eV_per_atom": -0.082, "structure_is_from": "the Materials Project"}], "energy_above_that_mixture_meV_per_atom": 61}, "structure": {"cell": {"a": 10.331, "c": 15.215}, "sites": [["Sr", "6c", 0, 0, 0.3314], ["Mg", "9d", 0.5, 0, 0.5], ["Mg", "18f", 0.2915, 0, 0], ["Mg", "18h", 0.1658, 0.8342, 0.1797], ["Zn", "6c", 0, 0, 0.0905]], "relaxed_in": "r²SCAN", "before_relaxation": {"source": "a calculated one from the Alexandria database", "space_group": "R-3m", "cell": {"a": 10.377, "c": 15.229}, "sites": [["Sr", "6c", 0, 0, 0.3312], ["Mg", "9d", 0.5, 0, 0.5], ["Mg", "18f", 0.2938, 0, 0], ["Mg", "18h", 0.1666, 0.8334, 0.1801], ["Zn", "6c", 0, 0, 0.0931]]}}, "notes_on_the_results": {"notes": ["No moments survive from a start with parallel spins."]}, "run_times": {"relaxation_and_ground_state": ["The learned potential PET-MAD, first guess at the structure, which DFT may not use (19 atoms): 11 s on 4 vCPUs (AMD EPYC).", "r²SCAN single point, 2 runs (19 atoms): 20 s (80 k-points, light settings) and 43 s (3×3×3 k-mesh, spin-polarised) on 4 vCPUs (Intel Xeon).", "r²SCAN single point (19 atoms, 80 k-points, spin-polarised, light settings): 16 s on 16 vCPUs (Intel Xeon).", "r²SCAN relaxation, 2 runs (19 atoms): 22 s (200 k-points, 4 steps) and 26 s (108 k-points, 5 steps) on 16 vCPUs (Intel Xeon).", "r²SCAN single point with band energies (19 atoms, 108 k-points, bands at 69 k-points): 24 s on 16 vCPUs (Intel Xeon).", "Together these used 28 vCPU-minutes."]}}